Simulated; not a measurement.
{"material": "amorphous SiO₂/largely crystalline HfO₂ with an oxide layer of 50% Y and 50% Zr", "family": "dipole layers between amorphous silica and largely crystalline hafnia", "design": {"dopant": "Y", "codopant": "Zr", "share": 50}, "added_cations_1e14_per_cm2": {"Y": 3.63, "Zr": 3.63}, "method": "Learned potentials made this structure. NEP89 quenched the two films, and PET-MAD relaxed them, and then, with every mass set to 25 u, melted the middle of the stack at 5000 K, held it at 3200 K for 4.5 ps, cooled it to 1400 K in 9 ps and then to 100 K, and relaxed it. r²SCAN at 500 eV (PAW, Γ point, dipole correction) then relaxed it for up to 12 steps, towards 0.12 eV/Å. Atoms tagged 0 stayed where the potentials put them, and those tagged 2 moved as one body. The undoped stacks' and crystalline oxides' values were calculated beforehand in the DFT code, with the same PAW files. A threshold shift is the vacuum step of a blank, which is the same stack with a layer of HfO₂, less this stack's.", "check_against_measurements": "This method missed its check: for six elements, differences between mean shifts were 0.32 V off, where 0.25 was allowed and predicting no change gives 0.44. That supports a large change's direction, and not its size. The other quantities are unchecked. Measured with Y alone, in other stacks: −0.14 V for 0.1 nm of its oxide, and −0.22 V for 0.7 nm (Zheng et al., IEEE Transactions on Electron Devices, 2022). No measured shift was compared for Zr.", "limits": "There is no silicon channel, gate metal or fixed charge, and the layer was put at the interface by hand. The potentials have no explicit long-range electrostatics. PET-MAD's energies favour large dipoles more than r²SCAN's do, so it probably exaggerates differences between layers. The slab's free faces can set its gap. The melt's height is fixed by an assumed volume for each oxide, which the added thickness mostly repeats.", "note": "This is one small glass. Its step scatters from glass to glass by 0.6 to 1.2 V, depending on the layer, so only the mean of many is a prediction. A state's shares are as the DFT code divides it among the atoms, and another division would give other shares.", "zero_of_the_shifts": "The blank only adds HfO₂ to HfO₂, which should shift nothing, yet its vacuum step lies 0.26 ± 0.05 V from that of the stack with no layer, for an unknown cause. So the zero of these shifts is unsure by about that much, and those from the blank were mostly more negative than the measured ones.", "threshold_shift_of_all_cells_V": {"mean": -0.286, "standard_error": 0.068, "cells": 128, "mean_from_the_stack_with_no_layer": -0.021}, "r2SCAN": {"vacuum_step_hafnia_less_silica_eV": -1.332, "slab_gap_eV": 4.261, "highest_filled_state_shares": {"Si": 0.0, "O": 0.93, "Hf": 0.05, "Zr": 0.01, "Y": 0.0}, "lowest_empty_state_shares": {"Si": 0.0, "O": 0.4, "Hf": 0.58, "Zr": 0.01, "Y": 0.01}, "threshold_shift_V": -0.294, "largest_force_left_eV_per_angstrom": 0.057, "dopants": {"Y": {"effective_coordination_number": 4.67, "oxygen_bond_angstrom": 2.232, "share_of_its_oxygens_on_Si": 0.53, "share_of_its_oxygens_on_Hf": 0.47}, "Zr": {"effective_coordination_number": 5.18, "oxygen_bond_angstrom": 2.069, "share_of_its_oxygens_on_Si": 0.2, "share_of_its_oxygens_on_Hf": 0.65}}, "Si_O_Si_bridges": 41, "oxygens_on_one_Si": 14, "O_O_bonds": 0}, "structure_from_the_learned_potentials": {"cell_angstrom": [10.5, 10.5, 29.0], "elements": "Si Si O O Si O O Si O Si Si Si O O O O Si Si O O O O Si O O O O O Si O Si O O O O O Si O Si O Si O O O O O O O O O Si O Si Si Si Si O Si O O O O O Si Si O O O O O O Si O O O O O O Hf O O O O O Hf O O Hf O Hf O O Hf O O O Hf Hf O Hf Hf O O Hf O O O O Hf Hf O Hf Hf Hf O O O O Hf O O O O O O O Hf O Hf Hf O O Hf O O O O Hf Hf Hf O Hf O O O O O O O O Zr O O O O Y O Y Zr O Zr Y O O Zr Y", "tags": "1001111011100101110100101010010110101001110001111110100011100001001110101122122121122222211111211212222112122221212111122211111121222121212111221111111111111111111111", "positions_angstrom": [[6.31, 4.481, 19.163], [10.06, 7.42, 6.238], [2.42, 7.739, 7.376], [3.707, 8.461, 9.818], [2.264, 0.793, 11.967], [0.47, 3.488, 9.288], [6.228, 5.742, 10.023], [6.4, 3.985, 6.784], [5.753, 9.873, 10.509], [4.547, 4.977, 13.822], [7.766, 2.393, 11.432], [7.18, 6.887, 5.932], [9.618, 8.591, 7.29], [3.667, 10.498, 11.797], [2.889, 2.609, 8.3], [0.83, 9.378, 9.948], [10.138, 4.129, 10.49], [7.391, 4.676, 9.551], [6.654, 5.325, 5.842], [0.398, 4.88, 11.65], [2.307, 5.9, 5.581], [6.117, 7.909, 5.201], [4.925, 5.137, 10.832], [0.992, 3.598, 6.774], [4.317, 3.971, 9.899], [8.722, 7.001, 5.372], [9.757, 8.445, 12.026], [6.251, 1.048, 8.348], [8.091, 9.01, 7.654], [5.31, 4.787, 12.394], [3.432, 8.661, 8.226], [1.931, 1.17, 10.42], [2.346, 2.002, 12.994], [0.709, 1.144, 8.222], [5.864, 3.098, 18.436], [4.889, 4.062, 7.354], [6.406, 9.631, 15.602], [2.571, 5.163, 8.055], [4.986, 8.916, 5.826], [1.795, 7.742, 11.907], [1.56, 0.153, 9.195], [1.123, 10.217, 12.436], [0.806, 8.001, 5.334], [0.138, 6.085, 6.999], [6.625, 2.439, 6.203], [4.419, 8.114, 12.258], [7.732, 0.996, 10.66], [5.431, 10.312, 14.549], [6.947, 3.408, 10.473], [8.906, 5.082, 9.937], [3.198, 7.017, 12.177], [2.778, 10.134, 8.219], [0.717, 8.92, 11.533], [1.266, 2.675, 8.109], [3.678, 4.028, 8.42], [6.469, 0.862, 6.723], [3.61, 6.064, 10.954], [4.401, 9.256, 11.085], [7.251, 2.358, 12.94], [7.447, 4.266, 7.983], [7.717, 10.283, 6.667], [4.834, 8.659, 7.432], [3.55, 8.438, 5.139], [6.843, 0.154, 9.627], [1.484, 5.181, 6.829], [7.299, 7.582, 7.417], [9.306, 2.982, 11.434], [7.868, 9.504, 9.142], [7.415, 3.382, 15.637], [5.354, 0.035, 5.798], [5.86, 5.798, 18.246], [2.321, 7.546, 5.761], [9.675, 0.95, 15.733], [7.762, 4.526, 19.913], [3.728, 4.423, 23.81], [6.173, 7.917, 23.857], [0.137, 0.996, 19.733], [6.493, 6.165, 22.045], [7.61, 0.918, 22.325], [5.143, 4.468, 20.295], [3.772, 6.162, 21.849], [0.5, 9.736, 17.838], [2.594, 4.5, 20.179], [9.027, 9.665, 21.848], [7.611, 4.416, 22.331], [8.981, 7.918, 23.806], [3.727, 0.918, 23.8], [2.362, 7.914, 22.327], [6.168, 0.913, 23.85], [6.624, 1.129, 18.519], [4.325, 1.013, 18.167], [0.422, 6.244, 17.99], [9.549, 9.833, 19.804], [9.495, 4.95, 15.962], [8.975, 0.92, 23.802], [2.767, 0.904, 20.171], [9.37, 9.728, 16.487], [10.275, 6.165, 23.434], [3.046, 6.183, 18.119], [2.362, 4.417, 22.331], [5.026, 9.663, 23.429], [6.492, 2.668, 22.043], [1.247, 9.666, 22.047], [0.634, 6.217, 15.819], [0.221, 2.948, 17.821], [6.172, 4.412, 23.861], [4.168, 3.493, 14.397], [9.02, 2.671, 21.849], [5.024, 6.164, 23.437], [2.358, 0.917, 22.329], [3.771, 2.673, 21.85], [9.361, 6.27, 19.578], [7.613, 7.915, 22.331], [4.019, 6.19, 19.856], [1.243, 6.165, 22.04], [8.047, 0.903, 20.137], [7.863, 9.126, 14.964], [10.47, 8.0, 19.788], [4.093, 2.57, 19.762], [8.979, 4.423, 23.807], [3.775, 9.663, 21.844], [1.242, 2.666, 22.04], [2.57, 7.743, 20.204], [10.001, 8.041, 15.649], [0.16, 6.365, 13.892], [0.157, 3.111, 14.544], [4.319, 9.89, 19.779], [5.427, 1.106, 20.312], [10.274, 9.665, 23.436], [1.518, 4.448, 18.41], [0.923, 7.913, 23.857], [0.918, 0.917, 23.858], [5.024, 2.666, 23.436], [5.14, 7.829, 19.824], [0.922, 4.413, 23.857], [7.908, 7.785, 20.231], [3.731, 7.916, 23.799], [6.781, 7.905, 18.589], [10.273, 2.666, 23.434], [1.584, 7.988, 18.413], [10.384, 4.478, 19.801], [9.49, 2.598, 19.644], [6.498, 9.664, 22.037], [9.021, 6.168, 21.848], [5.915, 8.268, 16.478], [1.922, 4.658, 16.104], [6.049, 9.738, 18.752], [6.866, 0.469, 16.493], [8.247, 6.583, 17.911], [8.316, 2.286, 18.047], [9.336, 2.83, 16.264], [5.329, 5.691, 15.052], [2.026, 7.652, 16.291], [3.058, 9.396, 18.204], [8.389, 9.435, 18.19], [6.009, 1.956, 14.635], [2.252, 1.316, 15.996], [4.013, 6.981, 16.29], [2.235, 0.853, 17.93], [2.756, 2.87, 18.246], [9.141, 7.766, 13.798], [7.4, 5.569, 15.981], [8.002, 6.19, 13.886], [3.301, 6.08, 13.564], [2.113, 2.832, 14.818], [9.577, 4.522, 13.314]]}, "structure_after_r2SCAN": {"cell_angstrom": [10.5, 10.5, 29.0], "elements": "Si Si O O Si O O Si O Si Si Si O O O O Si Si O O O O Si O O O O O Si O Si O O O O O Si O Si O Si O O O O O O O O O Si O Si Si Si Si O Si O O O O O Si Si O O O O O O Si O O O O O O Hf O O O O O Hf O O Hf O Hf O O Hf O O O Hf Hf O Hf Hf O O Hf O O O O Hf Hf O Hf Hf Hf O O O O Hf O O O O O O O Hf O Hf Hf O O Hf O O O O Hf Hf Hf O Hf O O O O O O O O Zr O O O O Y O Y Zr O Zr Y O O Zr Y", "tags": "1001111011100101110100101010010110101001110001111110100011100001001110101122122121122222211111211212222112122221212111122211111121222121212111221111111111111111111111", "positions_angstrom": [[6.655, 4.756, 19.069], [10.06, 7.42, 6.238], [2.42, 7.739, 7.376], [3.785, 8.5, 9.807], [2.338, 0.865, 11.941], [0.476, 3.51, 9.263], [6.232, 5.803, 9.94], [6.4, 3.985, 6.784], [5.837, 9.957, 10.554], [4.723, 5.136, 13.792], [7.844, 2.464, 11.384], [7.18, 6.887, 5.932], [9.618, 8.591, 7.29], [3.702, 10.512, 11.776], [2.889, 2.609, 8.3], [0.897, 9.412, 9.942], [10.17, 4.228, 10.432], [7.411, 4.735, 9.526], [6.654, 5.325, 5.842], [0.46, 5.014, 11.543], [2.307, 5.9, 5.581], [6.117, 7.909, 5.201], [4.958, 5.201, 10.789], [0.992, 3.598, 6.774], [4.324, 4.012, 9.898], [8.722, 7.001, 5.372], [9.838, 8.525, 11.952], [6.251, 1.048, 8.348], [8.091, 9.01, 7.654], [5.426, 4.93, 12.34], [3.432, 8.661, 8.226], [1.984, 1.221, 10.395], [2.504, 2.096, 12.928], [0.709, 1.144, 8.222], [6.207, 3.389, 18.309], [4.889, 4.062, 7.354], [6.701, 9.87, 15.523], [2.571, 5.163, 8.055], [4.986, 8.916, 5.826], [1.911, 7.866, 11.931], [1.594, 0.19, 9.192], [1.174, 10.32, 12.427], [0.806, 8.001, 5.334], [0.138, 6.085, 6.999], [6.625, 2.439, 6.203], [4.546, 8.154, 12.225], [7.85, 1.086, 10.566], [5.691, 10.457, 14.445], [6.983, 3.486, 10.471], [8.927, 5.161, 9.875], [3.291, 7.098, 12.161], [2.778, 10.134, 8.219], [0.807, 9.004, 11.526], [1.266, 2.675, 8.109], [3.678, 4.028, 8.42], [6.469, 0.862, 6.723], [3.638, 6.119, 10.939], [4.479, 9.306, 11.065], [7.326, 2.383, 12.878], [7.447, 4.266, 7.983], [7.717, 10.283, 6.667], [4.834, 8.659, 7.432], [3.55, 8.438, 5.139], [6.906, 0.2, 9.623], [1.484, 5.181, 6.829], [7.299, 7.582, 7.417], [9.361, 3.102, 11.407], [7.888, 9.512, 9.141], [7.712, 3.57, 15.463], [5.354, 0.035, 5.798], [6.221, 6.053, 18.131], [2.321, 7.546, 5.761], [9.909, 1.174, 15.583], [8.107, 4.817, 19.805], [4.106, 4.71, 23.66], [6.552, 8.205, 23.707], [0.495, 1.209, 19.58], [6.871, 6.453, 21.895], [7.988, 1.205, 22.175], [5.494, 4.747, 20.194], [4.15, 6.45, 21.699], [0.865, 9.985, 17.676], [2.947, 4.792, 20.007], [9.405, 9.952, 21.698], [7.989, 4.704, 22.181], [9.359, 8.205, 23.656], [4.105, 1.206, 23.65], [2.74, 8.202, 22.177], [6.547, 1.2, 23.7], [6.951, 1.404, 18.396], [4.673, 1.276, 18.056], [0.762, 6.489, 17.858], [9.864, 10.061, 19.648], [9.745, 5.159, 15.926], [9.353, 1.207, 23.652], [3.119, 1.184, 20.039], [9.793, 9.936, 16.337], [10.653, 6.452, 23.284], [3.401, 6.483, 17.938], [2.74, 4.704, 22.181], [5.405, 9.951, 23.279], [6.87, 2.955, 21.893], [1.625, 9.953, 21.897], [0.9, 6.407, 15.68], [0.574, 3.119, 17.696], [6.55, 4.7, 23.711], [4.363, 3.65, 14.356], [9.399, 2.958, 21.699], [5.402, 6.451, 23.287], [2.737, 1.205, 22.18], [4.15, 2.961, 21.7], [9.724, 6.529, 19.427], [7.991, 8.202, 22.181], [4.358, 6.458, 19.692], [1.621, 6.452, 21.89], [8.41, 1.168, 19.997], [8.159, 9.369, 14.923], [10.837, 8.263, 19.628], [4.446, 2.849, 19.618], [9.357, 4.71, 23.657], [4.153, 9.95, 21.694], [1.62, 2.953, 21.89], [2.934, 8.01, 20.05], [10.276, 8.203, 15.518], [0.306, 6.497, 13.784], [0.388, 3.344, 14.438], [4.677, 10.158, 19.634], [5.775, 1.396, 20.184], [10.652, 9.952, 23.286], [1.848, 4.669, 18.238], [1.302, 8.201, 23.707], [1.296, 1.205, 23.708], [5.402, 2.953, 23.286], [5.496, 8.09, 19.688], [1.3, 4.701, 23.707], [8.303, 8.121, 20.077], [4.109, 8.204, 23.649], [7.121, 8.172, 18.457], [10.651, 2.954, 23.284], [1.938, 8.231, 18.26], [10.726, 4.718, 19.64], [9.858, 2.83, 19.512], [6.876, 9.952, 21.887], [9.399, 6.455, 21.698], [6.221, 8.523, 16.409], [2.169, 4.84, 16.016], [6.43, 10.011, 18.674], [7.054, 0.754, 16.38], [8.591, 6.85, 17.791], [8.629, 2.589, 17.944], [9.613, 3.041, 16.16], [5.538, 5.872, 14.981], [2.289, 7.878, 16.119], [3.406, 9.659, 18.058], [8.736, 9.716, 17.989], [6.179, 2.122, 14.618], [2.495, 1.501, 15.909], [4.299, 7.328, 16.102], [2.527, 1.106, 17.857], [3.11, 3.118, 18.099], [9.282, 7.912, 13.746], [7.63, 5.721, 15.952], [8.151, 6.336, 13.869], [3.43, 6.19, 13.563], [2.326, 3.002, 14.726], [9.695, 4.682, 13.254]]}, "run_times": ["melt and quench of 2 cells with the learned potential PET-MAD, 64 runs (166 atoms): 2,063 to 6,118 s each on 4 vCPUs (AMD EPYC, Intel Xeon).", "r²SCAN relaxation, 128 runs (166 atoms): 125 to 1,102 s each on 16 vCPUs (AMD EPYC, Intel Xeon).", "HSE06 single point, 4 runs (166 atoms): 423 to 1,475 s each on 16 vCPUs (AMD EPYC, Intel Xeon)."]}